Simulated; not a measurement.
{"formula": "Ca2NiZn3Ge4", "space_group": "P-4m2", "property": "relaxed structure and formation energy", "method": {"name": "r²SCAN", "program": "dft", "known_error": "On alloys and other crystals with few anions or none in our tests, it missed measured formation enthalpies by 0.05 eV per atom and volumes by 1.5% on average. Its competing phases and elements may have used any of our builds. Put on one zero, their energies agreed within 0.13 meV per atom in nine of ten, but about one magnetic run in fifty ended in another state."}, "notes": ["A learned potential took the relaxation's first steps, and DFT finished it. No distortion of lower symmetry was looked for, except any that an order of spins or orbitals brings, so the crystal may be unstable against one.", "The hull is built from a list of measured and predicted phases of these elements, in the same method. Most of those were relaxed by a learned potential and then loosely by DFT, which in a few left the potential's cell as it was.", "In our tests the cohesive energies of 22 transition metals missed by 0.4 eV per atom on average, and a compound carries its elements' errors in proportion.", "The states at the Fermi level are averaged over about 0.1 eV.", "A label such as Zn1 counts that element's sites, in the structure's order.", "The formation energy is relative to fcc Ca, ferromagnetic fcc Ni, hcp Zn and diamond Ge.", "Our list of phases has no other structure of this formula, so none was compared."], "structure": {"cell": {"a": 4.169, "c": 10.538}, "sites": [["Ca", "2g", 0, 0.5, 0.2375], ["Ni", "1a", 0, 0, 0], ["Zn", "1b", 0.5, 0.5, 0], ["Zn", "2g", 0, 0.5, 0.6427], ["Ge", "1c", 0.5, 0.5, 0.5], ["Ge", "1d", 0, 0, 0.5], ["Ge", "2g", 0, 0.5, 0.8742]], "relaxed_in": "r²SCAN", "before_relaxation": {"source": "a calculated one from the Alexandria database", "space_group": "P-4m2", "cell": {"a": 4.242, "c": 10.57}, "sites": [["Ca", "2g", 0, 0.5, 0.2371], ["Ni", "1a", 0, 0, 0], ["Zn", "1b", 0.5, 0.5, 0], ["Zn", "2g", 0, 0.5, 0.6427], ["Ge", "1c", 0.5, 0.5, 0.5], ["Ge", "1d", 0, 0, 0.5], ["Ge", "2g", 0, 0.5, 0.8757]]}}, "values": {"formation_energy_eV_per_atom": -0.375, "energy_above_hull_meV_per_atom": 63, "cohesive_energy_eV_per_atom": 3.25, "band_gap_eV": 0.0, "states_at_fermi_level_per_eV_per_atom": 0.38, "unenhanced_sommerfeld_coefficient_mJ_per_K2_per_mol_of_atoms": 0.91, "density_g_per_cm3": 5.67, "volume_Å3_per_atom": 18.32, "magnetic_order": "none", "dimensions_of_bonding": 3, "is_polar": false, "nearest_neighbours_Å": {"Zn–Ge": 2.44, "Ni–Ge": 2.47, "Ca–Ge": 3.17}, "neighbours": {"Ca": "8 Ge (4 at 3.17 and 4 at 3.46 Å), 6 Zn (4 at 3.21 and 2 at 3.26 Å) and 2 Ni at 3.26 Å [1 more Ge at 3.83 Å]", "Ni": "4 Ge at 2.47 Å, 4 Zn at 2.95 Å and 4 Ca at 3.26 Å", "Zn1": "4 Ge at 2.47 Å, 4 Ni at 2.95 Å and 4 Ca at 3.26 Å", "Zn2": "5 Ge (1 at 2.44 and 4 at 2.57 Å) and 4 Ca at 3.21 Å", "Ge1 and Ge2": "4 Zn at 2.57 Å, 4 Ge at 2.95 Å and 4 Ca at 3.46 Å [distorted cuboctahedron]", "Ge3": "3 Zn (1 at 2.44 and 2 at 2.47 Å), 2 Ni at 2.47 Å and 4 Ca at 3.17 Å"}, "lowest_mixture_of_other_formulas": [{"formula": "CaZnGe", "space_group": "P6_3/mmc", "share_of_atoms": 0.6, "formation_energy_eV_per_atom": -0.624, "structure_is_from": "the Materials Project"}, {"formula": "NiGe", "space_group": "Pnma", "share_of_atoms": 0.164, "formation_energy_eV_per_atom": -0.263, "structure_is_from": "the Materials Project"}, {"formula": "Ni2Zn11", "space_group": "I-43m", "share_of_atoms": 0.118, "formation_energy_eV_per_atom": -0.168, "structure_is_from": "the Materials Project"}, {"formula": "Ge", "share_of_atoms": 0.118}], "energy_above_that_mixture_meV_per_atom": 63}, "notes_on_the_results": {"notes": ["No lower state came from starting with parallel or opposed spins."]}, "run_times": {"relaxation_and_ground_state": ["The learned potential PET-OMat, first guess at the structure, which DFT may not use (10 atoms): 8 s on 4 vCPUs (AMD EPYC).", "r²SCAN single point, 8 runs (10 atoms): from 12 s (196 k-points, light settings) to 24 s (486 k-points) on 4 vCPUs (AMD EPYC), summing to 2.4 min.", "r²SCAN single point, 3 runs (20 atoms, spin-polarised, light settings): from 11 s (100 k-points) to 19 s (128 k-points) on 16 vCPUs (AMD EPYC), summing to 42 s.", "r²SCAN relaxation (10 atoms, 196 k-points, 7 steps): 32 s on 4 vCPUs (AMD EPYC).", "r²SCAN relaxation (10 atoms, 486 k-points, 4 steps): 16 s on 16 vCPUs (AMD EPYC).", "r²SCAN single point with band energies (10 atoms, 256 k-points, bands at 126 k-points): 20 s on 16 vCPUs (AMD EPYC).", "Together these used 33 vCPU-minutes."]}}